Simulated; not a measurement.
{"formula": "LiCuSn2Cl6", "space_group": "R3", "property": "refractive index and optical absorption", "method": {"name": "r²SCAN+rVV10 by independent particles, moved to HSE06's gap, without excitons, local fields, phonons or spin–orbit coupling", "program": "dft", "known_error": "In our tests on 54 crystals with direct gaps over 1.2 eV, it missed the refractive index measured below the gap by 3% on average, while Abbe numbers were about a quarter too high, and absorption near the edge was often only half the measured."}, "notes": ["The onsets share the error of HSE06's gap. In our tests on 80 compounds of Cu or Ag, HSE06 missed the measured gap by 0.35 eV on average, and was usually too narrow.", "If this is a halide perovskite, its gap with the coupling is far too narrow: in our tests by 0.5 eV with germanium, and in static cubic cells by 1.1 to 2.1 with tin and 1.5 with lead.", "Coordinates of k are in the reciprocal axes of the conventional cell.", "The remaining notes are on the crystal's structure and ground state.", "r²SCAN binds monovalent Cu in halides too weakly against divalent Cu and the metal, by 0.3 to 0.5 eV for each Cu atom in our tests against measurement. So it makes the real CuCl, CuBr and CuI unstable, and halides with less Cu too stable.", "r²SCAN+rVV10 puts Cu's and Ag's filled d levels too high, so such a compound's gap is typically 1 to 2 eV too narrow, and can close.", "With spin–orbit coupling a gap in r²SCAN+rVV10 is usually too narrow, so it needn't be nearer the real one than the gap without."], "caution": "Some of these results are doubtful; see the notes after them.", "values": {"refractive_index_at_long_wavelengths": 2.0, "electronic_permittivity": 4.0, "refractive_index_at_589_nm": 2.07, "refractive_index_at_589_nm_by_polarisation": {"across c": 2.09, "along c": 2.01}, "birefringence_at_long_wavelengths": 0.072, "birefringence_at_589_nm": 0.084, "abbe_number": 21, "onset_of_direct_absorption_at_1_per_μm_eV": 3.73, "onset_above_band_gap_eV": 0.11, "onset_of_direct_absorption_at_10_per_μm_eV": 4.38, "direct_absorption_at_589_nm_per_μm": 0, "efficiency_of_an_ideal_solar_cell_0.5_μm_thick_by_direct_absorption_percent": 0.5}, "structure": {"cell": {"a": 6.948, "c": 17.495}, "sites": [["Li", "3a", 0, 0, 0], ["Cu", "3a", 0, 0, 0.4499], ["Sn", "3a", 0, 0, 0.2073], ["Sn", "3a", 0, 0, 0.6907], ["Cl", "9b", 0.0056, 0.5906, 0.2652], ["Cl", "9b", 0.0213, 0.4226, 0.7679]], "relaxed_in": "r²SCAN+rVV10", "starting_structure": "a calculated one from the Alexandria database"}, "ground_state": {"method": "r²SCAN+rVV10", "program": "dft", "energy_above_hull_meV_per_atom": 53, "magnetic_order": "none"}, "notes_on_the_results": {"notes": ["Every transition is moved up by 1.35 eV, which makes the least direct gap 3.67 eV, as in HSE06. The band gap in HSE06 is 3.62 eV, and without phonons nothing is absorbed between the two.", "The transition across r²SCAN+rVV10's least direct gap, at the zone-boundary point k = (0, 0, 1.5), is weak: its Kane energy 2|p|²/m is 0.38 eV, as a mean over polarisations (0.57 across c and 0.00 along c). That is summed over the 2 transitions within about 0.03 eV of the lowest. The first transition at that point whose mean Kane energy is 1 eV or more lies 1.53 eV higher.", "Some polarisation reaches 1 per μm at 3.70 eV, and at 3.96 eV all of them do, a spread of 0.26 eV. By axis, it is first reached at 3.70 eV across c and 3.96 eV along c.", "Up to 11 eV, the mean ε₂, smoothed by 0.1 eV, has peaks of 1.8 at 4.6 eV, 4.6 at 5.8 eV, 5.4 at 7.2 eV and 5.1 at 8.5 eV.", "Spin–orbit coupling, which is left out, narrows the least direct gap by 0.12 eV, and may move the onsets by as much."]}, "run_times": {"this_property": ["HSE06 single point with band energies (10 atoms, 50 k-points, bands at 3 k-points): 29 s on 16 vCPUs (Intel Xeon).", "r²SCAN+rVV10 single point with independent-particle optics (10 atoms, 4×4×4 k-mesh, 92 bands, k·p interpolation between the k-points): 44 s on 4 vCPUs (Intel Xeon).", "r²SCAN+rVV10 single point with independent-particle optics (10 atoms, 4×4×4 k-mesh, 1 k-point for the optics, 18 empty bands): 44 s on 4 vCPUs (Intel Xeon).", "Together these used 14 vCPU-minutes."]}}